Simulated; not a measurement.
{"formula": "PbZr3O8", "space_group": "I-42m", "property": "surface energy and band edges", "of": {"face": "(0 0 1)", "terminations": ["2 O, with 2 Zr at 0.99 Å beneath it as cut", "2 O, with PbZr at 1.04 Å beneath it as cut"]}, "method": {"name": "r²SCAN on a slab, with HSE06 for the band edges that are marked so", "program": "dft", "known_error": "In our tests on ten faces, ionisation energies were on average 0.4 eV off in HSE06 and 0.8 in r²SCAN, and up to 1.1 and 1.7 too low (MgO), and seven faces' affinities 0.3 and 0.4 eV off on average, and up to 0.9 and 1.2; the surface energy is untested."}, "notes": ["The band edges are the crystal's own, and leave out the face's states in the gap, which either side may hold.", "The cut breaks 22.7 Zr–O (2.36 to 2.43 Å) and 7.6 Pb–O (2.59 Å) bonds per nm², for the two new faces together.", "The slab's two sides differ, so its energy and stress are their means, and any pair of numbers is in the order of the terminations.", "The slab is bare and stoichiometric. A learned potential (PET-OMat) chose its cut and starting positions, from which r²SCAN relaxed it, with its middle held. A reconstruction may have been missed.", "The remaining notes are on the crystal's structure and ground state.", "The gap in r²SCAN is typically 20 to 30% too narrow, by our tests."], "values": {"mean_surface_energy_J_per_m2": 1.15, "ionisation_energy_eV": [8.05, 7.57], "electron_affinity_eV": [5.38, 4.9], "ionisation_energy_hse06_eV": [8.74, 8.17], "electron_affinity_hse06_eV": [5.15, 4.58], "filled_surface_states_above_valence_top_eV": 0.57, "empty_surface_states_below_conduction_bottom_eV": 0.44, "mean_tensile_surface_stress_averaged_over_directions_N_per_m": 2.4, "outer_atoms_move_out_from_slab_middle_A": [{"O": -0.04}, {"O": -0.04}]}, "structure": {"cell": {"a": 5.143, "c": 10.653}, "sites": [["Pb", "2a", 0, 0, 0], ["Zr", "2b", 0, 0, 0.5], ["Zr", "4d", 0, 0.5, 0.25], ["O", "8i", 0.2284, 0.2284, 0.3429], ["O", "8i", 0.2474, 0.2474, 0.0982]], "relaxed_in": "r²SCAN", "starting_structure": "a guess, made by putting other elements into another crystal's structure, and relaxing or resizing it with learned potentials", "slab": {"atoms": 36, "thickness_A": 16.0, "surface_cell": {"a": 5.14, "b": 5.14, "gamma": 90.0}}}, "ground_state": {"method": "r²SCAN", "program": "dft", "energy_above_hull_meV_per_atom": 45, "magnetic_order": "none"}, "notes_on_the_results": {"notes": ["The values leave out spin–orbit coupling, which takes the crystal's gap from 2.67 to 2.69 eV, and can move both band edges."]}, "run_times": {"this_property": ["The learned potential PET-OMat, first guess at the structure, which DFT may not use (12 atoms): 14 s on 4 vCPUs (AMD EPYC).", "The learned potential PET-OMat, screening and relaxations of candidate slabs, 3 runs (at most 128 atoms): from 1.9 min (1 face) to 4.8 min (12 faces) on 16 vCPUs (Intel Xeon), summing to 9.3 min.", "r²SCAN single point, 8 runs: from 8 s (12 atoms, 80 k-points) to 37 s (36 atoms, 16 k-points, cell with vacuum) on 4 vCPUs (AMD EPYC), summing to 2.6 min.", "r²SCAN single point, 7 runs (cell with vacuum): from 11 s (60 atoms, 4 k-points) to 43 s (96 atoms, 9 k-points) on 16 vCPUs (AMD EPYC), summing to 3.1 min.", "r²SCAN relaxation in a fixed cell, 6 runs (cell with vacuum): from 13 s (24 atoms, 16 k-points, 6 steps) to 86 s (96 atoms, 9 k-points, 7 steps) on 16 vCPUs (AMD EPYC), summing to 3.9 min.", "r²SCAN single point with band energies, 3 runs (cell with vacuum): from 13 s (36 atoms, 16 k-points, bands at 24 k-points) to 1.9 min (96 atoms, 9 k-points, bands at 15 k-points) on 16 vCPUs (AMD EPYC), summing to 3.1 min.", "r²SCAN single point with band energies (12 atoms, 75 k-points, bands at 1 k-point): 6 s on 4 vCPUs (AMD EPYC).", "HSE06 single point with band energies (12 atoms, 75 k-points, bands at 1 k-point): 12 s on 16 vCPUs (AMD EPYC).", "HSE06 single point, 3 runs (cell with vacuum): from 24 s (24 atoms, 9 k-points) to 63 s (60 atoms, 4 k-points) on 16 vCPUs (AMD EPYC), summing to 2.1 min.", "Together these used 6.0 vCPU-hours.", "These runs were for 3 cuts of its faces together."]}}